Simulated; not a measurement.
{"formula": "Ca2Y5Fe2", "space_group": "Cmce", "property": "relaxed structure and formation energy", "method": {"name": "r²SCAN", "program": "dft", "known_error": "On magnetic metals in our tests, it missed measured formation enthalpies by 0.08 eV per atom and volumes by 2% on average. Its competing phases and elements may have used any of our builds. Put on one zero, their energies agreed within 0.13 meV per atom in nine of ten, but about one magnetic run in fifty ended in another state."}, "notes": ["A learned potential took the relaxation's first steps, and DFT finished it. No distortion of lower symmetry was looked for, except any that an order of spins or orbitals brings, so the crystal may be unstable against one.", "The hull is built from a list of measured and predicted phases of these elements, in the same method. Most of those were relaxed by a learned potential and then loosely by DFT, which in a few left the potential's cell as it was.", "In our tests the cohesive energies of 22 transition metals missed by 0.4 eV per atom on average, and a compound carries its elements' errors in proportion.", "The states at the Fermi level are averaged over about 0.1 eV.", "A label such as Y1 counts that element's sites, in the structure's order.", "Our list of phases has no other structure of this formula, so none was compared.", "r²SCAN puts the magnetic metals Cr, Fe and Co too low in energy beside many of their compounds, so one that has been made can seem unstable, most of all where that element is among its competing phases. In our tests, the formation energies of CoSb, Co₂P, Zr₂Co, HfCo₂, FeGe, FeSi and Cr₃Si lay about 0.1 to 0.2 eV per atom above measured ones, but those of Pt's alloys with Cr or Fe (CrPt₃, FePt, FePt₃ and Fe₃Pt) lay about as far below.", "r²SCAN can give a metal moments that are too large, or that the real one lacks, and can choose the wrong order."], "caution": "Some of these results are doubtful; see the notes after them.", "structure": {"cell": {"a": 20.384, "b": 7.392, "c": 7.365}, "sites": [["Ca", "8d", 0.2328, 0, 0], ["Y", "4a", 0, 0, 0], ["Y", "16g", 0.1003, 0.1825, 0.3188], ["Fe", "8f", 0, 0.1074, 0.6074]], "relaxed_in": "r²SCAN", "before_relaxation": {"source": "a calculated one from the Alexandria database", "space_group": "Cmce", "cell": {"a": 19.963, "b": 7.281, "c": 7.306}, "sites": [["Ca", "8d", 0.2334, 0, 0], ["Y", "4a", 0, 0, 0], ["Y", "16g", 0.1004, 0.1815, 0.3189], ["Fe", "8f", 0, 0.1046, 0.6055]]}}, "values": {"formation_energy_eV_per_atom": 0.112, "energy_above_hull_meV_per_atom": 117, "cohesive_energy_eV_per_atom": 3.68, "band_gap_eV": 0.0, "states_at_fermi_level_per_eV_per_atom": 0.91, "unenhanced_sommerfeld_coefficient_mJ_per_K2_per_mol_of_atoms": 2.15, "density_g_per_cm3": 3.81, "volume_Å3_per_atom": 30.83, "magnetic_order": "antiferromagnetic", "kind_of_order_is_decided_in_this_method": true, "net_moment_μB_per_formula_unit": 0.0, "dimensions_of_bonding": 3, "is_polar": false, "nearest_neighbours_Å": {"Fe–Fe": 2.24, "Y–Fe": 3.0, "Ca–Ca": 3.75}, "neighbours": {"Ca": "4 Ca (2 at 3.75 and 2 at 3.76 Å) and 6 Y (2 at 3.82, 2 at 3.83 and 2 at 3.90 Å)", "Y1": "4 Fe (2 at 3.00 and 2 at 3.01 Å) and 8 Y at 3.39 Å [distorted cuboctahedron]", "Y2": "3 Fe (2 at 3.00 and 1 at 3.01 Å), 7 Y at 3.39 to 3.83 Å and 3 Ca (1 at 3.82, 1 at 3.83 and 1 at 3.90 Å)", "Fe": "1 Fe at 2.24 Å and 8 Y (5 at 3.00 and 3 at 3.01 Å)"}, "lowest_mixture_of_other_formulas": [{"formula": "Y", "share_of_atoms": 0.498}, {"formula": "Y6Fe23", "space_group": "Fm-3m", "share_of_atoms": 0.28, "formation_energy_eV_per_atom": -0.017, "structure_is_from": "the Materials Project"}, {"formula": "Ca", "share_of_atoms": 0.222}], "energy_above_that_mixture_meV_per_atom": 117}, "notes_on_the_results": {"notes": ["The formation energy is relative to fcc Ca, hcp Y (ferromagnetic in r²SCAN, unlike the real metal; the moments lower that metal by about 40 meV per Y atom) and ferromagnetic bcc Fe.", "In its magnetic order, a distortion strains the crystal by up to 0.8% and shifts atoms by up to 0.06 Å, which is averaged out in the structure that is given."]}, "run_times": {"relaxation_and_ground_state": ["The learned potential PET-OMat, first guess at the structure, which DFT may not use (18 atoms): 7 s on 4 vCPUs (AMD EPYC).", "r²SCAN single point, 2 runs (18 atoms): 33 s (75 k-points, light settings) and 68 s (24 k-points, spin-polarised) on 4 vCPUs (Intel Xeon).", "r²SCAN single point, 17 runs (spin-polarised): from 24 s (18 atoms, 75 k-points, light settings) to 16 min (36 atoms, 96 k-points) on 16 vCPUs, summing to 49 min.", "r²SCAN relaxation, 2 runs (spin-polarised, 6 steps): 1.8 min (18 atoms, 72 k-points) and 17 min (36 atoms, 45 k-points) on 16 vCPUs (Intel Xeon).", "r²SCAN single point with band energies (36 atoms, 96 k-points, bands at 149 k-points, spin-polarised): 9.8 min on 16 vCPUs (AMD EPYC).", "Together these used 21 vCPU-hours."]}}